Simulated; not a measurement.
{"reaction": "Rh(Me-amd)(C2H4)2 → Rh(C2H4)2 + Me-amd", "what": "Loss of Me-amd from (N,N'-dimethylacetamidinato)bis(ethylene)rhodium as a radical, in the gas", "ligands": {"Me-amd": "N,N'-dimethylacetamidinato", "C2H4": "ethylene"}, "about": "Each species is calculated as one uncharged molecule in vacuum, in its lowest form found, whatever its form in a real solid, liquid or vapour. Molecules are chosen to fill series, and some have never been made.", "series": ["Loss of X from Rh(C2H4)2X as a radical, in the gas"], "method": {"program": "The DFT code, in Gaussian basis sets, with all electrons and scalar relativity (X2C).", "structures": "Shapes, conformers and spins were searched with the learned potential OrbMol-v2. The lowest few of each spin were then relaxed in PBE0-D3(BJ), which also gave the harmonic vibrations. That used x2c-TZVPPall on C and H, and the energies' basis on other atoms.", "energies": "Single points on those structures, each with a search for lower electronic states, in x2c-TZVPPall (quadruple zeta from K on) with added diffuse functions, and with no counterpoise correction. Open shells are unrestricted, and so is a singlet where that lowers it. Each species has the spin that is lowest in ωB97M-V, which is the main method. ωB97M(2) is a double hybrid. Its second-order term can fail badly for a partly filled d shell, above all in the first row.", "CCSD(T)": "On restricted Hartree–Fock orbitals, in x2c-TZVPPall, plus MP2's change on going to x2c-QZVPPall with added diffuse functions. Hf to Hg instead have cc-pwCVTZ-PP and cc-pwCVQZ-PP, with core potentials. The valence is correlated, with any shells just under it, and the rest is frozen. It isn't extrapolated to a complete basis. Where CCSD(T)'s reference wasn't Hartree–Fock's lowest determinant, both runs of MP2 kept that reference, by maximum overlap. ", "thermal_terms": "An ideal gas at 1 bar, of rigid rotors with PBE0-D3(BJ)'s unscaled harmonic vibrations. The entropy of modes under about 100 cm⁻¹ is damped by Grimme's formula. Only one conformer counts, so entropies and free energies of floppy molecules are rough. All the methods share these terms, and the spin–orbit shift.", "charges_and_bond_orders": "Intrinsic charges and spin populations come from the DFT code's own form of intrinsic atomic orbitals, and bond orders are Wiberg–Mayer indices in similar orbitals.", "spin_orbit_coupling": "Its shift is that of self-consistent two-component PBE0, in a triple-zeta basis with spin–orbit core potentials on heavy atoms. A light degenerate radical has its first-order lowering instead, and a free F, Cl or Br atom has its hydride's shift plus that lowering (an atom's from the DFT code's built-in PBE atom)."}, "check_against_measurements": "This reaction counts as unchecked, as the check had too few cases like it. On 30 measured transition metals' bond enthalpies (nearly all to F, Cl or methyl, and none of them to Zr or Hf), ωB97M-V is off by a mean of 18 kJ/mol (4.8%), and passes the marks that were set beforehand.", "check_of_the_search": "Of 139 random reactions that were searched again, with 2.5 times the effort and other random starts, 0 of 263 species and 2 of 32 saddles came out over 4 kJ/mol lower. The largest fall in a barrier was 41 kJ/mol (13%). The reaction enthalpies moved by a mean of 0.1 kJ/mol (0.04%). That leaves out 1 whose repeat hadn't ended.", "doubts": ["Some of these results are doubtful; see the notes after them."], "products_less_reactants": {"enthalpy_at_298_K_kJ_per_mol": {"ωB97M-V": 304.5, "PBE0-D3(BJ)": 302.7, "r²SCAN-D4": 315.3, "ωB97M(2)": 351.4, "CCSD(T)": 343.7}, "agreement": "The 5 values agree on its sign. They span 49 kJ/mol, or 16% of ωB97M-V's.", "its_parts_kJ_per_mol": {"ωB97M-V electronic energy": 322.1, "spin–orbit shift": -2.1, "PBE0-D3(BJ) zero-point energy": -17.1, "heating to 298 K": 1.7}, "PBE0-D3(BJ)_entropy_at_298_K_J_per_mol_K": 193, "ωB97M-V_Gibbs_energy_at_1_bar_kJ_per_mol": {"298 K": 247, "500 K": 206, "700 K": 166}, "D3(BJ)_dispersion's_part_of_PBE0's_value_kJ_per_mol": 25.7}, "the_broken_bond_in_PBE0-D3(BJ)": {"ligand": "Me-amd", "binds": "by 2 of its 2 possible donor atoms", "distances_Å": {"Rh–N": [2.068, 2.068]}, "sum_of_those_bonds'_orders": 0.83, "ligand's_intrinsic_charge_e": -0.35, "ligand's_Bader_charge_e": -0.43, "electronic_energy_to_part_the_unrelaxed_fragments_kJ_per_mol": 402, "their_relaxation_afterwards_kJ_per_mol": {"the rest": -55, "the ligand": -27}}, "ceilings_on_the_rate": {"method": "A rough ceiling, as no path was searched: the equilibrium constant, times the rate at which the two products would rejoin if every collision of hard spheres 5 Å across did so, and at most kT/h. A barrier to rejoining, a change of spin or the need to line up makes the real rate lower, perhaps by powers of ten. It's the forward rate alone, in the high-pressure limit, so a small molecule at a reactor's pressure can be far slower, and a surface far faster. The rates aren't checked against measurements, and an error of 10 kJ/mol changes one 8-fold at 300 °C. The methods share their entropies, whose error can be tenfold too, and isn't in the spread.", "200 °C": {"log10_of_the_rate_per_s": {"ωB97M-V": -13.6, "PBE0-D3(BJ)": -13.4, "r²SCAN-D4": -14.8, "ωB97M(2)": -18.8, "CCSD(T)": -18.0}, "spread_across_methods_in_powers_of_ten": 5.4, "in_ωB97M-V": {"set_by": "the products' parting", "ΔH_kJ_per_mol": 304, "log10_of_the_prefactor_of_exp(−ΔH/RT)_per_s": 19.9}}, "300 °C": {"log10_of_the_rate_per_s": {"ωB97M-V": -7.8, "PBE0-D3(BJ)": -7.6, "r²SCAN-D4": -8.8, "ωB97M(2)": -12.0, "CCSD(T)": -11.3}, "spread_across_methods_in_powers_of_ten": 4.4, "in_ωB97M-V": {"set_by": "the products' parting", "ΔH_kJ_per_mol": 303, "log10_of_the_prefactor_of_exp(−ΔH/RT)_per_s": 19.8}}, "400 °C": {"log10_of_the_rate_per_s": {"ωB97M-V": -3.6, "PBE0-D3(BJ)": -3.5, "r²SCAN-D4": -4.5, "ωB97M(2)": -7.3, "CCSD(T)": -6.7}, "spread_across_methods_in_powers_of_ten": 3.8, "in_ωB97M-V": {"set_by": "the products' parting", "ΔH_kJ_per_mol": 302, "log10_of_the_prefactor_of_exp(−ΔH/RT)_per_s": 19.8}}}, "species": [{"species": "Rh(Me-amd)(C2H4)2", "name": "(N,N'-dimethylacetamidinato)bis(ethylene)rhodium", "formula": "C8H17N2Rh", "spin": "singlet", "spins_tried": ["singlet", "triplet"], "starts_relaxed": {"by the learned potential": 38, "by DFT, until clearly higher": 3}, "in_PBE0-D3(BJ)": {"bonds_to_the_centre": [{"ligand": "Me-amd", "count": 1, "binds": "by 2 of its 2 possible donor atoms", "distances_Å": {"Rh–N": [2.068, 2.068]}, "sum_of_those_bonds'_orders": 0.83, "ligand's_intrinsic_charge_e": -0.35}, {"ligand": "C2H4", "count": 2, "binds": "by 2 of its 2 possible donor atoms", "distances_Å": {"Rh–C": [2.105, 2.109]}, "sum_of_those_bonds'_orders": 1.06, "ligand's_intrinsic_charge_e": -0.15}], "angles_degrees": {"C2H4–Rh–C2H4": [97], "C2H4–Rh–N": [99, 100, 164], "N–Rh–N": [64]}, "centre's_charge_e": {"intrinsic": 0.65, "Bader": 0.64}, "dipole_moment_D": 2.42, "highest_filled_level_eV": -5.7, "orbital_gap_eV": 4.93, "zero_point_energy_kJ_per_mol": 629.8, "entropy_at_298_K_J_per_mol_K": 508, "strongest_harmonic_infrared_bands_[cm⁻¹,km/mol]": [[1245, 86], [1427, 94], [1551, 80], [1568, 205], [2989, 199]], "atoms_Å": "Rh 0.000 0.000 0.000; C -1.292 -0.235 -2.973; N -1.364 -0.029 -1.554; C -1.927 1.056 -1.034; C -2.671 2.074 -1.835; N -1.699 1.147 0.271; C -2.031 2.324 1.023; H -2.286 -0.366 -3.414; H -0.734 -1.152 -3.169; H -0.790 0.579 -3.512; H -1.969 2.785 -2.280; H -3.367 2.635 -1.214; H -3.220 1.601 -2.649; H -3.114 2.487 1.063; H -1.567 3.241 0.635; H -1.692 2.194 2.051; C 1.705 -0.679 -1.032; C 1.047 -1.769 -0.470; H 1.563 -0.429 -2.080; H 2.634 -0.320 -0.605; H 1.454 -2.267 0.403; H 0.370 -2.375 -1.063; C 0.614 -0.173 2.011; C 1.243 0.922 1.426; H -0.278 -0.044 2.616; H 1.168 -1.083 2.210; H 2.295 0.877 1.168; H 0.858 1.926 1.579"}}, {"species": "Rh(C2H4)2", "name": "bis(ethylene)rhodium", "formula": "C4H8Rh", "spin": "doublet", "⟨S²⟩_in_ωB97M-V": 0.753, "starts_relaxed": {"by the learned potential": 32, "by DFT, until clearly higher": 3}, "in_PBE0-D3(BJ)": {"bonds_to_the_centre": [{"ligand": "C2H4", "count": 2, "binds": "by 2 of its 2 possible donor atoms", "distances_Å": {"Rh–C": [2.12, 2.123]}, "sum_of_those_bonds'_orders": 1.06, "ligand's_intrinsic_charge_e": -0.19}], "angles_degrees": {"C2H4–Rh–C2H4": [179]}, "centre's_charge_e": {"intrinsic": 0.38, "Bader": 0.32}, "centre's_intrinsic_spin_population": 0.98, "dipole_moment_D": 0.01, "highest_filled_level_eV": -5.44, "orbital_gap_eV": 3.18, "zero_point_energy_kJ_per_mol": 278.6, "entropy_at_298_K_J_per_mol_K": 340, "strongest_harmonic_infrared_bands_[cm⁻¹,km/mol]": [[394, 59], [947, 22], [1260, 86], [1540, 18], [3116, 16]], "atoms_Å": "Rh 0.000 0.000 0.000; C -0.716 1.284 1.532; C 0.011 0.250 2.105; H -1.801 1.257 1.521; H -0.268 2.264 1.394; H -0.496 -0.601 2.551; H 1.037 0.406 2.424; C -0.213 -1.165 -1.759; C 0.945 -0.405 -1.855; H -0.166 -2.213 -1.478; H -1.121 -0.856 -2.270; H 0.959 0.508 -2.441; H 1.915 -0.848 -1.650"}}, {"species": "Me-amd", "name": "the neutral radical of the N,N'-dimethylacetamidinato ligand", "formula": "C4H9N2", "smiles": "C[N]C(C)=NC", "spin": "doublet", "⟨S²⟩_in_ωB97M-V": 0.786}], "notes_on_the_results": {"doubts": ["ωB97M-V's reaction energy is 39 kJ/mol below CCSD(T)'s 361 (both electronic), so the main value is unsure.", "The reaction energy by ωB97M(2) lies 36 kJ/mol outside the range of ωB97M-V, PBE0-D3(BJ) and r²SCAN-D4. Either side may be wrong, as where one determinant describes a species badly.", "The DFT code warned of Me-amd in CCSD(T) (reference not lowest), so that method's value is less sure."]}, "run_times": ["search over shapes, conformers and spins, with the learned potential OrbMol-v2, 3 runs (13 to 28 atoms): 47 to 278 s each on 4 vCPUs (AMD EPYC, Intel Xeon).", "PBE0-D3(BJ) relaxations and vibrations, in the DFT code (28 atoms): 503 s on 16 vCPUs (AMD EPYC).", "single points in four functionals, with PBE0's charges and bond orders, in the DFT code (28 atoms): 298 s on 16 vCPUs (AMD EPYC).", "PBE0-D3(BJ) relaxations and vibrations, in the DFT code, 2 runs (13 to 15 atoms): 69 to 431 s each on 4 vCPUs (AMD EPYC).", "single points in four functionals, with PBE0's charges and bond orders, in the DFT code, 2 runs (13 to 15 atoms): 68 to 323 s each on 4 vCPUs (AMD EPYC).", "PBE0 single points without and with spin–orbit coupling, in the DFT code (28 atoms): 32 s on 8 vCPUs (AMD EPYC).", "CCSD(T) in a triple-zeta basis, and MP2 in a quadruple-zeta one, in the DFT code (28 atoms): 53 s on one H200.", "PBE0 single points without and with spin–orbit coupling, in the DFT code, 2 runs (13 to 15 atoms): 29 to 83 s each on 4 vCPUs (AMD EPYC).", "CCSD(T) in a triple-zeta basis, and MP2 in a quadruple-zeta one, in the DFT code, 3 runs (13 to 15 atoms): 464 to 677 s each on 16 vCPUs (AMD EPYC).", "PBE0-D3(BJ) single points of the two unrelaxed fragments, in the DFT code (13 atoms): 11 s on 8 vCPUs (AMD EPYC)."]}